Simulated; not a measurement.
{"formula": "MoO2(NO3)2", "space_group": "P2_1/c", "property": "refractive index and optical absorption", "method": {"name": "r²SCAN+rVV10 by independent particles, moved to HSE06's gap, without excitons, local fields, phonons or spin–orbit coupling", "program": "dft", "known_error": "In our tests on 54 crystals with direct gaps over 1.2 eV, it missed the refractive index measured below the gap by 3% on average, while Abbe numbers were about a quarter too high, and absorption near the edge was often only half the measured."}, "notes": ["Local fields would lower the index and the absorption most for light polarised perpendicular to its chains.", "The onsets share the error of HSE06's gap. In our tests on 35 oxides of early transition metals to which it gave over 4 eV, HSE06's gap was always wider than the measured one, mostly an edge of absorption, by 1.0 eV on average.", "The remaining notes are on the crystal's structure and ground state.", "In a wide-gap oxide of Ti, V, Nb, Ta, Mo or W, the gap in r²SCAN+rVV10 is typically 0 to 15% below the measured edge of absorption, by our tests."], "structure": {"cell": {"a": 8.293, "b": 5.155, "c": 14.61, "beta": 111.8}, "sites": [["Mo", "4e", 0.0618, 0.141, 0.1714], ["N", "4e", 0.2234, 0.6689, 0.9571], ["N", "4e", 0.3541, 0.1283, 0.7736], ["O", "4e", 0.022, 0.6282, 0.733], ["O", "4e", 0.0757, 0.5519, 0.9286], ["O", "4e", 0.1359, 0.0098, 0.0898], ["O", "4e", 0.2092, 0.6103, 0.4113], ["O", "4e", 0.2403, 0.0321, 0.695], ["O", "4e", 0.3037, 0.149, 0.2947], ["O", "4e", 0.3536, 0.5878, 0.0159], ["O", "4e", 0.4872, 0.0265, 0.821]], "relaxed_in": "r²SCAN+rVV10", "starting_structure": "a calculated one from the Materials Project"}, "values": {"refractive_index_at_long_wavelengths": 1.89, "electronic_permittivity": 3.58, "refractive_index_at_589_nm": 1.95, "refractive_index_at_589_nm_by_polarisation": {"at 22° from c": 1.9, "along b": 1.93, "at 44° from a": 2.01}, "birefringence_at_long_wavelengths": 0.112, "birefringence_at_589_nm": 0.115, "abbe_number": 22, "onset_of_direct_absorption_at_1_per_μm_eV": 4.51, "onset_above_band_gap_eV": 0.19, "onset_of_direct_absorption_at_10_per_μm_eV": 4.58, "direct_absorption_at_589_nm_per_μm": 0, "efficiency_of_an_ideal_solar_cell_0.5_μm_thick_by_direct_absorption_percent": 0.0}, "ground_state": {"method": "r²SCAN+rVV10", "program": "dft", "energy_above_hull_meV_per_atom": 0, "magnetic_order": "none"}, "notes_on_the_results": {"notes": ["Every transition is moved up by 1.12 eV, which makes the least direct gap 4.32 eV, as in HSE06. That is also its band gap.", "The transition across r²SCAN+rVV10's least direct gap, at Γ, is forbidden or nearly so: its Kane energy 2|p|²/m is under 0.01 eV. The first transition at that point whose mean Kane energy is 1 eV or more lies 1.51 eV higher.", "Some polarisation reaches 1 per μm at 4.40 eV, and at 4.55 eV all of them do, a spread of 0.15 eV. The first polarisation lies at 55° from c and the last nearly perpendicular to the bc plane, 38° apart.", "Up to 11 eV, the mean ε₂, smoothed, has 5 peaks, of which the lowest in energy and the most prominent are 2.3 at 4.7 eV, 6.2 at 5.9 eV, 6.4 at 6.4 eV and 2.3 at 9.0 eV."]}, "run_times": {"this_property": ["HSE06 single point with band energies (44 atoms, 12 k-points, bands at 3 k-points): 38 s on 16 vCPUs (AMD EPYC).", "r²SCAN+rVV10 single point with independent-particle optics, 2 runs (44 atoms, 36 k-points): 39 s (1 k-point for the optics, 88 empty bands) and 16 min (146 empty bands) on 16 vCPUs (AMD EPYC).", "Together these used 4.5 vCPU-hours."]}}